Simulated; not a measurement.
{"formula": "VMoCr2", "space_group": "F-43m", "property": "plasma frequency and Fermi velocity", "method": {"name": "r²SCAN", "program": "The DFT code and BoltzTraP2 26.3.1", "known_error": "In our tests on 28 metals, its plasma frequencies missed the measured ones by 13% in the median and were mostly too high, most of all in the magnets Fe and FeSn, at 1.7 and 2.6 times the measured."}, "notes": ["BoltzTraP2 interpolated the bands from 328 irreducible k-points. The sums over the Fermi surface are at 300 K, without spin–orbit coupling. The plasma frequency is Drude's, unscreened. All electrons are taken to have one mean free path λ, which isn't calculated. Correlations that make electrons heavier are left out.", "These are the figures of the magnetic order that is given, and can change much with that order.", "The remaining notes are on the crystal's structure and ground state.", "r²SCAN puts the magnetic metals Cr, Fe and Co too low in energy beside many of their compounds, so one that has been made can seem unstable, most of all where that element is among its competing phases.", "r²SCAN can give a metal moments that are too large, or that the real one lacks, and can choose the wrong order."], "structure": {"cell": {"a": 6.008}, "sites": [["V", "4a", 0, 0, 0], ["Mo", "4c", 0.25, 0.25, 0.25], ["Cr", "4b", 0.5, 0.5, 0.5], ["Cr", "4d", 0.75, 0.75, 0.75]], "relaxed_in": "r²SCAN", "starting_structure": "a calculated one from the Open Quantum Materials Database"}, "values": {"plasma_frequency_eV": 5.24, "rms_fermi_velocity_1e5_m_per_s": 3.96, "resistivity_times_mean_free_path_1e-16_ohm_m2": 8.28, "spin_polarisation_of_current_percent": 7}, "ground_state": {"method": "r²SCAN", "program": "dft", "energy_above_hull_meV_per_atom": 121, "magnetic_order": "ferrimagnetic"}, "notes_on_the_results": {"notes": ["The mean plasma frequency is 3.83 eV for the majority spin and 3.58 eV for the minority spin, which add in squares. In these sums the two spins have 0.41 and 0.50 states per eV and atom, with root-mean-square velocities of 4.33 and 3.64 × 10⁵ m/s. With one relaxation time, the current's spin polarisation is 7%, in favour of the majority spin."]}, "run_times": {"this_property": ["r²SCAN single point with band energies, 5 runs (4 atoms, 16×16×16 k-mesh, spin-polarised): from 21 s (bands at 328 k-points) to 50 s (bands at 320 k-points) on 4 vCPUs, summing to 2.9 min.", "BoltzTraP2, band interpolation and Boltzmann transport, 3 runs (4 atoms, 9 bands): from 12 s (56 irreducible k-points) to 15 s (328 irreducible k-points) on 4 vCPUs (Intel Xeon), summing to 41 s.", "Together these used 14 vCPU-minutes."]}}